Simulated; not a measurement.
{"material": "amorphous SiO₂ on InGaAs₂", "family": "amorphous oxides melted in DFT on cubic channels", "design": {"channel": "InGaAs2", "host": "Si", "guest": null, "share": 0.4, "nitrogen": 0}, "what": "band alignment of amorphous SiO₂ and InGaAs₂(001), as the mean of 4 stacks", "method": "A stack is periodic, with two abrupt interfaces on InGaAs₂(001), and has no native oxide, interlayer, hydrogen or fixed charge. Both of the channel's faces end in Ga and In. The insulator has just enough extra anions to take the electrons of the faces' cut bonds. The channel is an unstrained, ordered cell of eight atoms, and not a random alloy. The insulator was first melted and quenched between the faces by the learned potential PET-MAD. It was melted again by Langevin dynamics in r²SCAN (420 eV, Γ point, steps of 3 fs, every mass set to 25 u), for 3.6 ps at 4500 K, and cooled over 8.1 ps. The channel was held as the potential had left it, and its outer three planes were freed below 1100 K. Then r²SCAN relaxed it for up to about eight steps at one k-point, with the channel's inner planes held, and lined up the two sides by the potentials at their atoms. The insulator's edges are medians over 6 cells of the glass alone, which PET-MAD quenched and r²SCAN relaxed. They are from PBE0 with 1/ε∞ of exact exchange, in one snapshot of PET-MAD's zero-point and 300 K vibrations. The channel's edges are HSE06's at r²SCAN's lattice, with the valence edge raised as spin–orbit coupling raises r²SCAN's. The code is our DFT code, but for the channel's lattice and spin–orbit shift and the glass's ε∞, which are VASP's. The optical permittivity is from r²SCAN in VASP.", "check_against_measurements": {"summary": "This method failed its check, on eight pairs whose measured values were already known, all by internal photoemission in one group. The insulator's conduction edge over the channel's valence edge was 0.46 eV off about its mean miss (root mean square), where 0.35 was asked. The same stacks gave about 0.6 without the DFT melt, and one value for every pair would give 0.22. The edge lay 0.4 eV too low on silicon, on average, with ZrO₂'s 0.9 eV too low, and 0.4 eV too high on Ge and GaAs. Barriers for holes weren't scored. The channel's gap, which the barrier for electrons subtracts, is unchecked, as are the density, the permittivity and the bonds.", "properties": {}}, "caveats": ["The channel's faces keep much of the shape that the potential gave them. In trials, about three quarters of silicon's bonds to the insulator outlasted the DFT melt, and a third of Ge's and GaAs's. A silica-rich glass may melt only in part, as half or more of a silica layer's bonds outlasted it too.", "A stack has a gap if r²SCAN gives it over 0.3 eV at its one k-point. The others are averaged in, and the mean is unsound if they are the majority.", "By our own rule, a cell is partly crystallised if its cations' strongest Bragg peak is over half a perfect crystal's. Glassy ones have 0.15 to 0.4 of it, and some lie between.", "The hybrid's gaps of these glasses can miss those of real films by about 2 eV either way. Silica's is 9.9 eV against a measured 8.9 (Afanas'ev and Stesmans, 2000)."], "percent_of_stacks_with_a_gap": 75.0, "channel_gap_ev": 0.52, "values": {"electron_barrier_ev": 4.566, "hole_barrier_ev": 4.743, "insulator_gap_ev": 9.83, "density_g_cm3": 2.308, "optical_permittivity": 2.179}, "standard_errors_of_sampling": {"electron_barrier_ev": 0.219, "hole_barrier_ev": 0.205, "insulator_gap_ev": 0.192, "density_g_cm3": 0.033, "optical_permittivity": 0.02}, "standard_deviation_between_stacks_ev": 0.345, "with_the_glass_edges_from": {"r2scan": {"electron_barrier_ev": 3.363, "hole_barrier_ev": 2.255}, "hse06": {"electron_barrier_ev": 3.593, "hole_barrier_ev": 3.146}, "dielectric_dependent_pbe0_at_rest": {"electron_barrier_ev": 4.685, "hole_barrier_ev": 5.001}}, "partly_crystallised_but_counted_with_the_rest": {"stacks": "0 of 4", "cells_of_the_glass": "0 of 6"}, "without_the_dft_melt": {"electron_barrier_ev": 4.896, "hole_barrier_ev": 4.413}, "definitions": "The barrier for holes is the channel's valence edge less the insulator's, and that for electrons is the insulator's conduction edge less the channel's. By our own rule, the glass's valence edge passes over one filled level for every 20 anions, which in oxides usually puts it 0.2 to 0.7 eV under the highest, and with nitrogen can put it further. Its conduction edge passes over up to as many empty levels that are spread over fewer than ten atoms.", "run_times": ["r²SCAN and HSE06 on the channel's crystal in our DFT code (8 atoms): 279 s on 16 vCPUs (AMD EPYC).", "melt, quench and vibrations of the glass with PET-MAD, 6 runs (117 atoms): 2,438 to 2,602 s each on 4 vCPUs (AMD EPYC).", "r²SCAN relaxation of the glass in our DFT code, 6 runs (117 atoms): 114 to 294 s each on 16 vCPUs (AMD EPYC, Intel Xeon).", "levels of the glass in our DFT code, once with HSE06 and twice with dielectric-dependent PBE0, 6 runs (117 atoms): 205 to 374 s each on 16 vCPUs (AMD EPYC, Intel Xeon).", "melt and quench of the insulator on the channel with PET-MAD, 4 runs (259 atoms): 742 to 1,408 s each on 16 vCPUs (AMD EPYC, Intel Xeon).", "r²SCAN dynamics of the stack in our DFT code, 156 runs (259 atoms): 1,006 to 3,681 s each on 16 vCPUs (AMD EPYC, Intel Xeon).", "r²SCAN relaxation of the stack in our DFT code, 8 runs (259 atoms): 210 to 949 s each on 16 vCPUs (AMD EPYC, Intel Xeon)."]}